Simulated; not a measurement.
{"material": "amorphous Al₅₀Hf₅₀ oxide", "nominal_atomic_percent": {"Al": 18.18, "Hf": 18.18, "O": 63.64}, "how_its_cells_were_made": "The learned potential PET-MAD-S 1.6 cooled 6 melts of about 99 atoms (starting temperature 4000 to 4500 K) at 88 to 98 K/ps, with its pressure corrected to DFT's, to 45% of their starting temperature, and then to 300 K in a few ps. VASP, in r²SCAN+rVV10 without spin, then relaxed each glass's atoms and volume at 0 K. Springs kept the hot anions from pairing. So fast a quench leaves more disorder than a real glass has, and the composition may really crystallise or unmix.", "cell": "Number 1 of 6. One cell's values scatter about the glass's.", "atoms_in_the_cell": {"Al": 18, "Hf": 18, "O": 63}, "structure": {"method": "A learned potential's quench, last relaxed in r²SCAN+rVV10 by our DFT code.", "cubic_cell_side_angstrom": 10.507, "positions_angstrom": {"Al": [[9.63, 7.12, 1.77], [8.21, 8.04, 4.59], [3.53, 2.07, 8.81], [3.1, 9.69, 9.47], [1.03, 3.82, 8.26], [7.37, 3.78, 6.3], [4.32, 4.85, 1.21], [1.52, 5.75, 10.47], [9.36, 2.55, 7.53], [4.13, 4.26, 7.37], [1.89, 2.43, 1.07], [7.34, 4.75, 1.86], [2.74, 6.06, 6.23], [4.93, 9.53, 1.7], [4.11, 6.78, 9.13], [6.17, 7.28, 2.39], [0.05, 8.51, 9.88], [1.76, 5.22, 2.69]], "Hf": [[9.5, 9.59, 7.16], [1.68, 8.29, 4.88], [8.86, 2.02, 2.03], [9.9, 6.18, 7.28], [0.23, 1.0, 9.67], [9.94, 9.87, 3.15], [5.24, 1.94, 2.28], [7.18, 0.96, 5.13], [7.31, 6.75, 10.25], [7.46, 10.19, 0.03], [2.87, 0.8, 4.02], [6.66, 2.9, 9.64], [4.85, 4.11, 4.48], [6.84, 6.56, 7.11], [5.78, 9.89, 7.82], [4.87, 8.76, 4.8], [0.15, 2.88, 4.89], [2.08, 8.21, 1.66]], "O": [[0.86, 4.24, 3.78], [10.21, 0.97, 7.56], [5.69, 0.47, 0.96], [7.72, 10.44, 6.92], [5.79, 6.28, 8.9], [4.96, 3.1, 8.44], [5.72, 5.96, 1.3], [6.6, 7.49, 4.11], [1.59, 7.56, 10.26], [1.95, 4.18, 1.0], [3.3, 4.49, 5.73], [0.75, 5.42, 8.88], [3.43, 9.44, 0.72], [10.32, 8.01, 8.14], [6.98, 8.71, 9.1], [8.66, 10.36, 1.73], [8.02, 1.83, 0.21], [8.57, 7.73, 6.3], [8.26, 5.3, 6.1], [8.29, 6.21, 8.51], [6.46, 8.56, 1.14], [3.42, 5.93, 0.05], [5.51, 0.04, 5.79], [1.08, 6.64, 6.08], [9.18, 7.49, 0.07], [7.76, 3.25, 7.98], [5.73, 4.94, 6.47], [3.4, 5.85, 7.83], [9.57, 7.79, 3.47], [2.62, 3.27, 7.89], [4.24, 2.33, 4.09], [8.72, 3.87, 2.48], [6.23, 2.8, 5.44], [1.62, 9.69, 3.21], [8.7, 2.45, 5.8], [9.98, 1.36, 3.65], [7.09, 1.56, 3.13], [0.19, 8.82, 1.4], [0.02, 3.92, 6.79], [2.24, 1.79, 9.97], [1.36, 9.87, 9.37], [3.95, 0.41, 8.47], [5.8, 8.17, 6.56], [1.69, 1.8, 5.21], [4.96, 3.23, 0.62], [0.58, 6.09, 1.52], [2.99, 1.61, 2.12], [4.74, 10.45, 3.27], [0.25, 1.72, 1.1], [7.42, 4.57, 0.06], [9.36, 10.0, 9.57], [1.93, 7.02, 3.3], [6.51, 0.84, 9.05], [8.16, 9.79, 4.35], [7.92, 6.46, 1.95], [0.1, 9.42, 5.46], [4.13, 8.47, 8.77], [3.58, 4.9, 2.86], [6.05, 3.97, 2.86], [4.52, 8.06, 2.74], [3.54, 7.31, 5.36], [3.07, 9.7, 5.29], [10.31, 2.89, 9.07]]}}, "density": {"method": "The volume that VASP's r²SCAN+rVV10 gave after the learned potential's quench.", "known_error": "It was 4% from the measured density (root mean square) in 45 oxide glasses and dense films.", "g_per_cm3": 6.74}, "thermal_conductivity": {"method": "Calculated by the harmonic theory of Allen and Feldman, in r²SCAN+rVV10 without spin, by our plane-wave PAW DFT code. That relaxed the cell's atoms again at its volume, to 0.003 eV/Å, and found its force constants by perturbation theory, at 500 eV and Γ. They were interpolated to 4×4×4 wavevectors, with the long-ranged forces of the Born charges. A mode's diffusivity sums its couplings to the others by the heat flux, and we gave that sum's delta function a Gaussian's standard deviation of 1.3 meV, which is four spacings of the lower half of the modes. The modes have Bose–Einstein statistics, and the structure is frozen at every temperature. Anharmonicity, the long free paths of sound waves, any electrons' heat and a film's interfaces are left out.", "known_error": "It usually reads low, and it failed its check on films. For about 55 bulk oxide glasses at room temperature, it gave a median 0.8 of the measured value, and 0.65 to 1.1 for eight in ten. About a quarter of those were measured as diffusivities, which we multiplied by our own heat capacities. For 19 oxide and nitride films the median was 0.8 too, but that range was 0.5 to 1.6, and it predicted the changes between one laboratory's films no better than assuming none. In–Zn and In–Ga–Zn oxides read 0.45 to 0.75, and no oxide of Hf or Zr could be checked. Other temperatures are nearly unchecked, and the cold values can be much lower still, as Si₃N₄'s was at 100 K.", "at_300_k_w_per_m_k": 0.874, "along_x_y_and_z_at_300_k_w_per_m_k": [0.855, 0.936, 0.832], "by_temperature_w_per_m_k": {"100 K": 0.37, "150 K": 0.546, "200 K": 0.687, "250 K": 0.795, "300 K": 0.874, "400 K": 0.978, "500 K": 1.04, "600 K": 1.07}}, "dielectric_response": {"method": "Perturbation theory in r²SCAN+rVV10 by our DFT code, on a shifted 2×2×2 mesh, with the ions' part from the harmonic modes at Γ. One soft mode can dominate that part in a cell.", "known_error": "These weren't themselves checked against measurements. In 356 oxide cells both constants were a median 2% above those of a method in VASP, whose static constant erred by about 25% against measured oxides. That one was 1.6 to 1.8 times too high for five of nine films with much La or Zr, and only 0.4 to 0.6 of the four highest measured constants, those of Nb₂O₅, SrTa₂O₆, LaLuO₃ and a bismuth borate.", "electronic_dielectric_constant": 3.63, "static_dielectric_constant": 13.4, "mean_born_charges_e": {"Al": 2.89, "Hf": 4.74, "O": -2.18}}, "run_times": ["r²SCAN+rVV10 relaxation, perturbation theory with a field and Allen–Feldman sums in our DFT code (99 atoms): 569 s on 16 vCPUs (AMD EPYC)."]}